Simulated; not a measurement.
{"material": "amorphous Hf₂Y₂O₇ on 4H-SiC", "family": "amorphous insulators on GaN and silicon carbide", "design": {"channel": "4H-SiC", "host": "Y", "guest": "Hf", "share": 0.5, "nitrogen": 0}, "what": "one periodic stack of amorphous Hf₂Y₂O₇ and 4H-SiC(0001), with two interfaces", "formula": "Hf16Y16C120H24O68Si120", "method": "Quenched from the melt with the learned potential PET-MAD, and partly relaxed in r²SCAN with the channel's inner planes held. The barriers use this stack's line-up, HSE06 edges for the channel, and dielectric-dependent PBE0 edges for the vibrating glass. The channel is two mirrored halves, whose backs are capped with hydrogen and face each other across a gap.", "check_against_measurements": {"summary": "Barriers for holes were compared with 18 photoemission values from three groups, mostly of simple oxides on GaN. A change of insulator within one group's values was 0.63 eV off, against 1.03 eV for predicting no change, but among the metal oxides alone it was hardly better than predicting no change. Barriers for electrons failed the same check (1.6 eV off, no better than no change), and oxynitrides, the interface's own dipole and the other properties are unchecked.", "properties": {"barrier for holes": {"bar": "missed, with an error in a change of 0.63 eV, where 0.5 was allowed and predicting no change gives 1.03", "least_change_taken_as_resolved": "0.65 eV"}}, "failed": {"barrier for electrons": "an error in a change of 1.63 eV, against a bar of 0.50 and 1.60 for predicting no change"}}, "known_limit": "Against 12 measured cases on GaN and SiC, ten of this method's conduction edges were within about 0.8 eV, as often high as low. MgO's was about 3 eV too low, and that of an oxide of Al and Ti 1.5 eV too high. So a change in the barrier for electrons between insulators was no better than predicting none.", "caveats": ["By our own rule, a cell is partly crystallised if its cations' strongest Bragg peak is over half a perfect crystal's. Glassy ones have 0.15 to 0.4 of it, and some lie between.", "The hybrid's gaps of these glasses can miss those of real films by about 2 eV either way. Silica's is 9.9 eV against a measured 8.9 (Afanas'ev and Stesmans, 2000), and MgO's barriers on GaN are 2.3 eV for holes and 0.1 for electrons, against a measured 1.2 and 2.8 (Supardan and colleagues, 2019)."], "against_photoemission": "This very pair wasn't compared. In the check's Al₂Hf₂O₇ on 4H-SiC, the insulator's conduction edge over the channel's valence edge is 0.24 eV below one group's measured value, and the barrier for holes is 1.01 eV above one group's measured value. In the check's HfO₂ on 4H-SiC, the insulator's conduction edge over the channel's valence edge is 0.23 eV above one group's measured value, and the barrier for holes is 0.57 eV above one group's measured value. This design may miss by another amount.", "quench_ps": 13.8, "partly_crystallised": false, "strongest_bragg_peak_of_the_cations": 0.35, "barriers_ev": {"electrons": 0.452, "holes": 2.596}, "r2scan_gap_at_one_k_point_ev": 2.696, "largest_force_left_ev_angstrom": 0.454, "structure_from_learned_potential": {"lattice_angstrom": [[9.228, 5.328, 0.0], [-9.228, 5.328, 0.0], [0.0, 0.0, 44.194]], "sites_fractional": [["Si", 0.995, 0.4996, 0.6215], ["Si", 0.162, 0.8347, 0.6209], ["Si", 0.9966, 0.9959, 0.6199], ["Si", 0.1631, 0.3336, 0.6199], ["Si", 0.335, 0.6742, 0.6212], ["Si", 0.3282, 0.1676, 0.6211], ["Si", 0.4969, 0.502, 0.6203], ["Si", 0.665, 0.8394, 0.6201], ["Si", 0.4929, 0.0043, 0.6199], ["Si", 0.6586, 0.3342, 0.6206], ["Si", 0.8328, 0.6665, 0.6205], ["Si", 0.8261, 0.1699, 0.6192], ["C", 0.1642, 0.6676, 0.6074], ["C", 0.3276, 0.0021, 0.6059], ["C", 0.1636, 0.167, 0.6062], ["C", 0.3307, 0.5035, 0.6068], ["C", 0.4986, 0.8386, 0.606], ["C", 0.4934, 0.3342, 0.6061], ["C", 0.6644, 0.6698, 0.6068], ["C", 0.8315, 0.0031, 0.6061], ["C", 0.66, 0.1684, 0.6055], ["C", 0.8294, 0.4985, 0.6062], ["C", 0.9973, 0.8318, 0.6053], ["C", 0.9971, 0.3348, 0.606], ["Si", 0.166, 0.6666, 0.5639], ["Si", 0.3322, 0.0006, 0.5633], ["Si", 0.1664, 0.1666, 0.5634], ["Si", 0.3329, 0.5007, 0.5635], ["Si", 0.4997, 0.8342, 0.5632], ["Si", 0.4987, 0.3333, 0.5633], ["Si", 0.6663, 0.6673, 0.5636], ["Si", 0.833, 0.0004, 0.5633], ["Si", 0.6654, 0.167, 0.5631], ["Si", 0.8329, 0.4996, 0.5636], ["Si", 0.9997, 0.8328, 0.5631], ["Si", 0.9996, 0.3337, 0.5633], ["C", 0.1667, 0.5, 0.549], ["C", 0.3333, 0.8333, 0.549], ["C", 0.1667, 1.0, 0.549], ["C", 0.3333, 0.3333, 0.549], ["C", 0.5, 0.6667, 0.549], ["C", 0.5, 0.1667, 0.549], ["C", 0.6667, 0.5, 0.549], ["C", 0.8333, 0.8333, 0.549], ["C", 0.6667, 1.0, 0.549], ["C", 0.8333, 0.3333, 0.549], ["C", 0.0, 0.6667, 0.549], ["C", 0.0, 0.1667, 0.549], ["Si", 0.1667, 0.5, 0.5061], ["Si", 0.3333, 0.8333, 0.5061], ["Si", 0.1667, 1.0, 0.5061], ["Si", 0.3333, 0.3333, 0.5061], ["Si", 0.5, 0.6667, 0.5061], ["Si", 0.5, 0.1667, 0.5061], ["Si", 0.6667, 0.5, 0.5061], ["Si", 0.8333, 0.8333, 0.5061], ["Si", 0.6667, 1.0, 0.5061], ["Si", 0.8333, 0.3333, 0.5061], ["Si", 0.0, 0.6667, 0.5061], ["Si", 0.0, 0.1667, 0.5061], ["C", 0.1667, 0.6667, 0.4919], ["C", 0.3333, 0.0, 0.4919], ["C", 0.1667, 0.1667, 0.4919], ["C", 0.3333, 0.5, 0.4919], ["C", 0.5, 0.8333, 0.4919], ["C", 0.5, 0.3333, 0.4919], ["C", 0.6667, 0.6667, 0.4919], ["C", 0.8333, 0.0, 0.4919], ["C", 0.6667, 0.1667, 0.4919], ["C", 0.8333, 0.5, 0.4919], ["C", 0.0, 0.8333, 0.4919], ["C", 0.0, 0.3333, 0.4919], ["Si", 0.1667, 0.6667, 0.4492], ["Si", 0.3333, 0.0, 0.4492], ["Si", 0.1667, 0.1667, 0.4492], ["Si", 0.3333, 0.5, 0.4492], ["Si", 0.5, 0.8333, 0.4492], ["Si", 0.5, 0.3333, 0.4492], ["Si", 0.6667, 0.6667, 0.4492], ["Si", 0.8333, 0.0, 0.4492], ["Si", 0.6667, 0.1667, 0.4492], ["Si", 0.8333, 0.5, 0.4492], ["Si", 0.0, 0.8333, 0.4492], ["Si", 0.0, 0.3333, 0.4492], ["C", 1.0, 0.5, 0.4351], ["C", 0.1667, 0.8333, 0.4351], ["C", 0.0, 0.0, 0.4351], ["C", 0.1667, 0.3333, 0.4351], ["C", 0.3333, 0.6667, 0.4351], ["C", 0.3333, 0.1667, 0.4351], ["C", 0.5, 0.5, 0.4351], ["C", 0.6667, 0.8333, 0.4351], ["C", 0.5, 1.0, 0.4351], ["C", 0.6667, 0.3333, 0.4351], ["C", 0.8333, 0.6667, 0.4351], ["C", 0.8333, 0.1667, 0.4351], ["Si", 1.0, 0.5, 0.3922], ["Si", 0.1667, 0.8333, 0.3922], ["Si", 0.0, 0.0, 0.3922], ["Si", 0.1667, 0.3333, 0.3922], ["Si", 0.3333, 0.6667, 0.3922], ["Si", 0.3333, 0.1667, 0.3922], ["Si", 0.5, 0.5, 0.3922], ["Si", 0.6667, 0.8333, 0.3922], ["Si", 0.5, 1.0, 0.3922], ["Si", 0.6667, 0.3333, 0.3922], ["Si", 0.8333, 0.6667, 0.3922], ["Si", 0.8333, 0.1667, 0.3922], ["C", 0.1667, 0.6667, 0.3779], ["C", 0.3333, 0.0, 0.3779], ["C", 0.1667, 0.1667, 0.3779], ["C", 0.3333, 0.5, 0.3779], ["C", 0.5, 0.8333, 0.3779], ["C", 0.5, 0.3333, 0.3779], ["C", 0.6667, 0.6667, 0.3779], ["C", 0.8333, 0.0, 0.3779], ["C", 0.6667, 0.1667, 0.3779], ["C", 0.8333, 0.5, 0.3779], ["C", 0.0, 0.8333, 0.3779], ["C", 0.0, 0.3333, 0.3779], ["H", 0.1667, 0.6667, 0.3537], ["H", 0.3333, 0.0, 0.3537], ["H", 0.1667, 0.1667, 0.3537], ["H", 0.3333, 0.5, 0.3537], ["H", 0.5, 0.8333, 0.3537], ["H", 0.5, 0.3333, 0.3537], ["H", 0.6667, 0.6667, 0.3537], ["H", 0.8333, 0.0, 0.3537], ["H", 0.6667, 0.1667, 0.3537], ["H", 0.8333, 0.5, 0.3537], ["H", 0.0, 0.8333, 0.3537], ["H", 0.0, 0.3333, 0.3537], ["Si", 0.0007, 0.5018, 0.9996], ["Si", 0.1732, 0.8311, 0.001], ["Si", 0.0069, 0.9975, 0.0004], ["Si", 0.1691, 0.335, 0.9993], ["Si", 0.3401, 0.6691, 0.9994], ["Si", 0.3376, 0.1664, 0.0001], ["Si", 0.4993, 0.4975, 0.9979], ["Si", 0.6773, 0.8397, 0.9998], ["Si", 0.5047, 0.0, 0.0006], ["Si", 0.6658, 0.3313, 0.9978], ["Si", 0.8358, 0.6677, 0.9991], ["Si", 0.8381, 0.1727, 0.001], ["C", 0.1713, 0.665, 0.0145], ["C", 0.3381, 0.0009, 0.0145], ["C", 0.1705, 0.1675, 0.0133], ["C", 0.3359, 0.5005, 0.0135], ["C", 0.5066, 0.8348, 0.0138], ["C", 0.5021, 0.3338, 0.0137], ["C", 0.6678, 0.667, 0.0128], ["C", 0.8419, 0.0046, 0.0142], ["C", 0.6691, 0.1682, 0.014], ["C", 0.8318, 0.4988, 0.0131], ["C", 0.0038, 0.8316, 0.0143], ["C", 0.0042, 0.3366, 0.0144], ["Si", 0.1675, 0.666, 0.057], ["Si", 0.3343, 0.0004, 0.0571], ["Si", 0.1673, 0.167, 0.0567], ["Si", 0.3337, 0.5001, 0.0565], ["Si", 0.501, 0.8333, 0.0568], ["Si", 0.5006, 0.3337, 0.0565], ["Si", 0.6664, 0.6663, 0.0562], ["Si", 0.8349, 0.0007, 0.057], ["Si", 0.6669, 0.1674, 0.0569], ["Si", 0.8325, 0.4995, 0.0563], ["Si", 0.0003, 0.8327, 0.057], ["Si", 0.001, 0.3343, 0.057], ["C", 0.1667, 0.5, 0.0711], ["C", 0.3333, 0.8333, 0.0711], ["C", 0.1667, 1.0, 0.0711], ["C", 0.3333, 0.3333, 0.0711], ["C", 0.5, 0.6667, 0.0711], ["C", 0.5, 0.1667, 0.0711], ["C", 0.6667, 0.5, 0.0711], ["C", 0.8333, 0.8333, 0.0711], ["C", 0.6667, 1.0, 0.0711], ["C", 0.8333, 0.3333, 0.0711], ["C", 0.0, 0.6667, 0.0711], ["C", 0.0, 0.1667, 0.0711], ["Si", 0.1667, 0.5, 0.1139], ["Si", 0.3333, 0.8333, 0.1139], ["Si", 0.1667, 1.0, 0.1139], ["Si", 0.3333, 0.3333, 0.1139], ["Si", 0.5, 0.6667, 0.1139], ["Si", 0.5, 0.1667, 0.1139], ["Si", 0.6667, 0.5, 0.1139], ["Si", 0.8333, 0.8333, 0.1139], ["Si", 0.6667, 1.0, 0.1139], ["Si", 0.8333, 0.3333, 0.1139], ["Si", 0.0, 0.6667, 0.1139], ["Si", 0.0, 0.1667, 0.1139], ["C", 0.1667, 0.6667, 0.1282], ["C", 0.3333, 0.0, 0.1282], ["C", 0.1667, 0.1667, 0.1282], ["C", 0.3333, 0.5, 0.1282], ["C", 0.5, 0.8333, 0.1282], ["C", 0.5, 0.3333, 0.1282], ["C", 0.6667, 0.6667, 0.1282], ["C", 0.8333, 0.0, 0.1282], ["C", 0.6667, 0.1667, 0.1282], ["C", 0.8333, 0.5, 0.1282], ["C", 0.0, 0.8333, 0.1282], ["C", 0.0, 0.3333, 0.1282], ["Si", 0.1667, 0.6667, 0.1709], ["Si", 0.3333, 0.0, 0.1709], ["Si", 0.1667, 0.1667, 0.1709], ["Si", 0.3333, 0.5, 0.1709], ["Si", 0.5, 0.8333, 0.1709], ["Si", 0.5, 0.3333, 0.1709], ["Si", 0.6667, 0.6667, 0.1709], ["Si", 0.8333, 0.0, 0.1709], ["Si", 0.6667, 0.1667, 0.1709], ["Si", 0.8333, 0.5, 0.1709], ["Si", 0.0, 0.8333, 0.1709], ["Si", 0.0, 0.3333, 0.1709], ["C", 1.0, 0.5, 0.185], ["C", 0.1667, 0.8333, 0.185], ["C", 0.0, 0.0, 0.185], ["C", 0.1667, 0.3333, 0.185], ["C", 0.3333, 0.6667, 0.185], ["C", 0.3333, 0.1667, 0.185], ["C", 0.5, 0.5, 0.185], ["C", 0.6667, 0.8333, 0.185], ["C", 0.5, 1.0, 0.185], ["C", 0.6667, 0.3333, 0.185], ["C", 0.8333, 0.6667, 0.185], ["C", 0.8333, 0.1667, 0.185], ["Si", 1.0, 0.5, 0.2279], ["Si", 0.1667, 0.8333, 0.2279], ["Si", 0.0, 0.0, 0.2279], ["Si", 0.1667, 0.3333, 0.2279], ["Si", 0.3333, 0.6667, 0.2279], ["Si", 0.3333, 0.1667, 0.2279], ["Si", 0.5, 0.5, 0.2279], ["Si", 0.6667, 0.8333, 0.2279], ["Si", 0.5, 1.0, 0.2279], ["Si", 0.6667, 0.3333, 0.2279], ["Si", 0.8333, 0.6667, 0.2279], ["Si", 0.8333, 0.1667, 0.2279], ["C", 0.1667, 0.6667, 0.2422], ["C", 0.3333, 0.0, 0.2422], ["C", 0.1667, 0.1667, 0.2422], ["C", 0.3333, 0.5, 0.2422], ["C", 0.5, 0.8333, 0.2422], ["C", 0.5, 0.3333, 0.2422], ["C", 0.6667, 0.6667, 0.2422], ["C", 0.8333, 0.0, 0.2422], ["C", 0.6667, 0.1667, 0.2422], ["C", 0.8333, 0.5, 0.2422], ["C", 0.0, 0.8333, 0.2422], ["C", 0.0, 0.3333, 0.2422], ["H", 0.1667, 0.6667, 0.2664], ["H", 0.3333, 0.0, 0.2664], ["H", 0.1667, 0.1667, 0.2664], ["H", 0.3333, 0.5, 0.2664], ["H", 0.5, 0.8333, 0.2664], ["H", 0.5, 0.3333, 0.2664], ["H", 0.6667, 0.6667, 0.2664], ["H", 0.8333, 0.0, 0.2664], ["H", 0.6667, 0.1667, 0.2664], ["H", 0.8333, 0.5, 0.2664], ["H", 0.0, 0.8333, 0.2664], ["H", 0.0, 0.3333, 0.2664], ["O", 0.1671, 0.8477, 0.6578], ["O", 0.8765, 0.6401, 0.9031], ["O", 0.3502, 0.6906, 0.6585], ["Y", 0.5432, 0.8418, 0.9305], ["Y", 0.6678, 0.5419, 0.928], ["O", 0.8766, 0.2583, 0.7864], ["O", 0.8034, 0.7265, 0.7284], ["O", 0.8431, 0.1824, 0.9639], ["O", 0.4916, 0.4843, 0.9609], ["O", 0.9031, 0.8675, 0.806], ["O", 0.1172, 0.8101, 0.8542], ["O", 0.9988, 0.5038, 0.9631], ["O", 0.5223, 0.0213, 0.9007], ["Hf", 0.1273, 0.2998, 0.8676], ["O", 0.7849, 0.004, 0.7627], ["O", 0.1692, 0.3363, 0.9619], ["O", 0.5359, 0.5179, 0.8466], ["O", 0.0748, 0.1268, 0.7825], ["Y", 0.19, 0.7553, 0.751], ["Y", 0.9569, 0.9236, 0.7491], ["O", 0.5233, 0.0753, 0.7776], ["Y", 0.7903, 0.3284, 0.6894], ["O", 0.9487, 0.1509, 0.8451], ["O", 0.8157, 0.1759, 0.6561], ["O", 0.9551, 0.6686, 0.7696], ["Hf", 0.9, 0.0702, 0.9389], ["O", 0.5617, 0.6719, 0.9043], ["O", 0.613, 0.4654, 0.7116], ["Hf", 0.4852, 0.1381, 0.9344], ["O", 0.2723, 0.2348, 0.8729], ["O", 0.665, 0.0775, 0.7101], ["Hf", 0.0233, 0.7756, 0.8123], ["Hf", 0.4691, 0.9143, 0.8133], ["Hf", 0.8851, 0.0513, 0.8048], ["O", 0.9571, 0.5636, 0.8253], ["O", 0.674, 0.4464, 0.7944], ["O", 0.1926, 0.7029, 0.9027], ["O", 0.4094, 0.7759, 0.853], ["O", 0.5299, 0.7349, 0.7133], ["O", 0.3503, 0.8668, 0.7106], ["O", 0.4157, 0.0293, 0.8424], ["Y", 0.6886, 0.6796, 0.6858], ["O", 0.8394, 0.6768, 0.962], ["O", 0.4767, 0.0027, 0.6572], ["Hf", 0.7049, 0.1391, 0.7536], ["O", 0.6743, 0.9977, 0.8245], ["O", 0.8346, 0.665, 0.6567], ["Hf", 0.5257, 0.8892, 0.6873], ["O", 0.276, 0.4652, 0.8989], ["Hf", 0.8031, 0.3813, 0.8088], ["Y", 0.7567, 0.1333, 0.8703], ["O", 0.4961, 0.4992, 0.6579], ["O", 0.0097, 0.9883, 0.962], ["O", 0.976, 0.3634, 0.8836], ["Y", 0.091, 0.3038, 0.7509], ["O", 0.5084, 0.9995, 0.9629], ["O", 0.0593, 0.1788, 0.9099], ["O", 0.3899, 0.2557, 0.8069], ["O", 0.2712, 0.4538, 0.8378], ["Y", 0.1804, 0.512, 0.6865], ["O", 0.2857, 0.4422, 0.7768], ["O", 0.7092, 0.2952, 0.8472], ["O", 0.3968, 0.7644, 0.7778], ["O", 0.6454, 0.3141, 0.9604], ["O", 0.7512, 0.35, 0.7431], ["O", 0.3257, 0.1669, 0.6596], ["Y", 0.4708, 0.2595, 0.8565], ["O", 0.7564, 0.994, 0.9067], ["O", 0.9919, 0.4899, 0.6589], ["O", 0.3175, 0.4256, 0.7146], ["Hf", 0.2731, 0.9849, 0.6909], ["O", 0.5615, 0.5778, 0.7686], ["Y", 0.3268, 0.1125, 0.7683], ["Hf", 0.4073, 0.6163, 0.7485], ["O", 0.161, 0.33, 0.6574], ["O", 0.7034, 0.8676, 0.9627], ["Hf", 0.428, 0.6014, 0.8688], ["Hf", 0.7285, 0.5383, 0.7518], ["Y", 0.2875, 0.2777, 0.9256], ["O", 0.6602, 0.8486, 0.658], ["O", 0.2003, 0.5719, 0.7352], ["Hf", 0.3087, 0.8937, 0.8786], ["O", 0.2749, 0.0105, 0.9101], ["O", 0.1814, 0.826, 0.9648], ["O", 0.9961, 0.9888, 0.6563], ["O", 0.2157, 0.8947, 0.7917], ["Hf", 0.4358, 0.4545, 0.8055], ["Y", 0.9898, 0.5728, 0.8749], ["Y", 0.1644, 0.5228, 0.9353], ["O", 0.9802, 0.3248, 0.7097], ["Hf", 0.4213, 0.3432, 0.692], ["O", 0.054, 0.1166, 0.723], ["Y", 0.9748, 0.1442, 0.6816], ["Y", 0.0419, 0.8192, 0.9327], ["O", 0.6427, 0.3288, 0.6571], ["O", 0.3533, 0.6764, 0.9618], ["O", 0.5182, 0.312, 0.9073], ["O", 0.1508, 0.9203, 0.7296], ["O", 0.3412, 0.1619, 0.9624], ["O", 0.3858, 0.1734, 0.7191]]}, "structure_after_r2scan": {"lattice_angstrom": [[9.228, 5.328, 0.0], [-9.228, 5.328, 0.0], [0.0, 0.0, 44.194]], "sites_fractional": [["Si", 0.9978, 0.4996, 0.6216], ["Si", 0.1631, 0.8354, 0.6208], ["Si", 0.9961, 0.9957, 0.6202], ["Si", 0.163, 0.3311, 0.6199], ["Si", 0.3364, 0.6729, 0.6212], ["Si", 0.3301, 0.1678, 0.6205], ["Si", 0.5009, 0.5033, 0.6198], ["Si", 0.6672, 0.839, 0.6193], ["Si", 0.4942, 0.0034, 0.6198], ["Si", 0.659, 0.333, 0.6203], ["Si", 0.8355, 0.6662, 0.6197], ["Si", 0.8289, 0.1701, 0.6193], ["C", 0.1657, 0.668, 0.6076], ["C", 0.3294, 0.002, 0.6059], ["C", 0.164, 0.1655, 0.6064], ["C", 0.3318, 0.502, 0.6071], ["C", 0.4996, 0.8379, 0.6061], ["C", 0.4954, 0.3344, 0.6058], ["C", 0.6672, 0.6703, 0.6062], ["C", 0.8327, 0.0035, 0.6058], ["C", 0.6617, 0.1678, 0.6059], ["C", 0.8308, 0.497, 0.6064], ["C", 0.9989, 0.8329, 0.6052], ["C", 0.9987, 0.3348, 0.6059], ["Si", 0.1661, 0.6666, 0.5639], ["Si", 0.3324, 0.0005, 0.5632], ["Si", 0.1663, 0.1662, 0.5634], ["Si", 0.3329, 0.5003, 0.5636], ["Si", 0.4998, 0.8342, 0.5632], ["Si", 0.499, 0.3332, 0.5631], ["Si", 0.6669, 0.6674, 0.5633], ["Si", 0.8333, 0.0006, 0.5631], ["Si", 0.6656, 0.1668, 0.5631], ["Si", 0.8331, 0.499, 0.5635], ["Si", 0.0001, 0.8332, 0.563], ["Si", 0.9998, 0.3338, 0.5633], ["C", 0.1667, 0.5, 0.549], ["C", 0.3333, 0.8333, 0.549], ["C", 0.1667, 1.0, 0.549], ["C", 0.3333, 0.3333, 0.549], ["C", 0.5, 0.6667, 0.549], ["C", 0.5, 0.1667, 0.549], ["C", 0.6667, 0.5, 0.549], ["C", 0.8333, 0.8333, 0.549], ["C", 0.6667, 1.0, 0.549], ["C", 0.8333, 0.3333, 0.549], ["C", 0.0, 0.6667, 0.549], ["C", 0.0, 0.1667, 0.549], ["Si", 0.1667, 0.5, 0.5061], ["Si", 0.3333, 0.8333, 0.5061], ["Si", 0.1667, 1.0, 0.5061], ["Si", 0.3333, 0.3333, 0.5061], ["Si", 0.5, 0.6667, 0.5061], ["Si", 0.5, 0.1667, 0.5061], ["Si", 0.6667, 0.5, 0.5061], ["Si", 0.8333, 0.8333, 0.5061], ["Si", 0.6667, 1.0, 0.5061], ["Si", 0.8333, 0.3333, 0.5061], ["Si", 0.0, 0.6667, 0.5061], ["Si", 0.0, 0.1667, 0.5061], ["C", 0.1667, 0.6667, 0.4919], ["C", 0.3333, 0.0, 0.4919], ["C", 0.1667, 0.1667, 0.4919], ["C", 0.3333, 0.5, 0.4919], ["C", 0.5, 0.8333, 0.4919], ["C", 0.5, 0.3333, 0.4919], ["C", 0.6667, 0.6667, 0.4919], ["C", 0.8333, 0.0, 0.4919], ["C", 0.6667, 0.1667, 0.4919], ["C", 0.8333, 0.5, 0.4919], ["C", 0.0, 0.8333, 0.4919], ["C", 0.0, 0.3333, 0.4919], ["Si", 0.1667, 0.6667, 0.4492], ["Si", 0.3333, 0.0, 0.4492], ["Si", 0.1667, 0.1667, 0.4492], ["Si", 0.3333, 0.5, 0.4492], ["Si", 0.5, 0.8333, 0.4492], ["Si", 0.5, 0.3333, 0.4492], ["Si", 0.6667, 0.6667, 0.4492], ["Si", 0.8333, 0.0, 0.4492], ["Si", 0.6667, 0.1667, 0.4492], ["Si", 0.8333, 0.5, 0.4492], ["Si", 0.0, 0.8333, 0.4492], ["Si", 0.0, 0.3333, 0.4492], ["C", 1.0, 0.5, 0.4351], ["C", 0.1667, 0.8333, 0.4351], ["C", 0.0, 0.0, 0.4351], ["C", 0.1667, 0.3333, 0.4351], ["C", 0.3333, 0.6667, 0.4351], ["C", 0.3333, 0.1667, 0.4351], ["C", 0.5, 0.5, 0.4351], ["C", 0.6667, 0.8333, 0.4351], ["C", 0.5, 1.0, 0.4351], ["C", 0.6667, 0.3333, 0.4351], ["C", 0.8333, 0.6667, 0.4351], ["C", 0.8333, 0.1667, 0.4351], ["Si", 1.0, 0.5, 0.3922], ["Si", 0.1667, 0.8333, 0.3922], ["Si", 0.0, 0.0, 0.3922], ["Si", 0.1667, 0.3333, 0.3922], ["Si", 0.3333, 0.6667, 0.3922], ["Si", 0.3333, 0.1667, 0.3922], ["Si", 0.5, 0.5, 0.3922], ["Si", 0.6667, 0.8333, 0.3922], ["Si", 0.5, 1.0, 0.3922], ["Si", 0.6667, 0.3333, 0.3922], ["Si", 0.8333, 0.6667, 0.3922], ["Si", 0.8333, 0.1667, 0.3922], ["C", 0.1667, 0.6667, 0.3779], ["C", 0.3333, 0.0, 0.3779], ["C", 0.1667, 0.1667, 0.3779], ["C", 0.3333, 0.5, 0.3779], ["C", 0.5, 0.8333, 0.3779], ["C", 0.5, 0.3333, 0.3779], ["C", 0.6667, 0.6667, 0.3779], ["C", 0.8333, 0.0, 0.3779], ["C", 0.6667, 0.1667, 0.3779], ["C", 0.8333, 0.5, 0.3779], ["C", 0.0, 0.8333, 0.3779], ["C", 0.0, 0.3333, 0.3779], ["H", 0.1667, 0.6667, 0.3537], ["H", 0.3333, 0.0, 0.3537], ["H", 0.1667, 0.1667, 0.3537], ["H", 0.3333, 0.5, 0.3537], ["H", 0.5, 0.8333, 0.3537], ["H", 0.5, 0.3333, 0.3537], ["H", 0.6667, 0.6667, 0.3537], ["H", 0.8333, 0.0, 0.3537], ["H", 0.6667, 0.1667, 0.3537], ["H", 0.8333, 0.5, 0.3537], ["H", 0.0, 0.8333, 0.3537], ["H", 0.0, 0.3333, 0.3537], ["Si", 0.9994, 0.4989, 0.9997], ["Si", 0.1712, 0.8286, 0.0007], ["Si", 0.0043, 0.994, 0.0004], ["Si", 0.1692, 0.3325, 0.9996], ["Si", 0.3392, 0.6668, 0.0003], ["Si", 0.3357, 0.1631, 1.0], ["Si", 0.5008, 0.4962, 0.9976], ["Si", 0.6751, 0.8365, 0.9998], ["Si", 0.5033, 0.997, 0.0007], ["Si", 0.6641, 0.3267, 0.9984], ["Si", 0.8353, 0.6651, 0.9996], ["Si", 0.8379, 0.1702, 0.0009], ["C", 0.17, 0.6633, 0.0145], ["C", 0.3366, 0.9982, 0.0143], ["C", 0.169, 0.1643, 0.0133], ["C", 0.3366, 0.4984, 0.0135], ["C", 0.5055, 0.8328, 0.0141], ["C", 0.5007, 0.3309, 0.0135], ["C", 0.6678, 0.6654, 0.0129], ["C", 0.84, 0.0019, 0.0141], ["C", 0.6685, 0.165, 0.0141], ["C", 0.8307, 0.4959, 0.0133], ["C", 0.003, 0.8294, 0.0145], ["C", 0.0038, 0.3344, 0.0144], ["Si", 0.1672, 0.6657, 0.0569], ["Si", 0.334, 0.9998, 0.057], ["Si", 0.167, 0.1663, 0.0566], ["Si", 0.3339, 0.4996, 0.0565], ["Si", 0.5009, 0.8331, 0.0569], ["Si", 0.5002, 0.3332, 0.0564], ["Si", 0.6662, 0.666, 0.0563], ["Si", 0.8347, 0.0004, 0.0569], ["Si", 0.6668, 0.1668, 0.0569], ["Si", 0.8322, 0.4989, 0.0564], ["Si", 0.0003, 0.8324, 0.057], ["Si", 0.001, 0.3339, 0.0569], ["C", 0.1667, 0.5, 0.0711], ["C", 0.3333, 0.8333, 0.0711], ["C", 0.1667, 1.0, 0.0711], ["C", 0.3333, 0.3333, 0.0711], ["C", 0.5, 0.6667, 0.0711], ["C", 0.5, 0.1667, 0.0711], ["C", 0.6667, 0.5, 0.0711], ["C", 0.8333, 0.8333, 0.0711], ["C", 0.6667, 1.0, 0.0711], ["C", 0.8333, 0.3333, 0.0711], ["C", 0.0, 0.6667, 0.0711], ["C", 0.0, 0.1667, 0.0711], ["Si", 0.1667, 0.5, 0.1139], ["Si", 0.3333, 0.8333, 0.1139], ["Si", 0.1667, 1.0, 0.1139], ["Si", 0.3333, 0.3333, 0.1139], ["Si", 0.5, 0.6667, 0.1139], ["Si", 0.5, 0.1667, 0.1139], ["Si", 0.6667, 0.5, 0.1139], ["Si", 0.8333, 0.8333, 0.1139], ["Si", 0.6667, 1.0, 0.1139], ["Si", 0.8333, 0.3333, 0.1139], ["Si", 0.0, 0.6667, 0.1139], ["Si", 0.0, 0.1667, 0.1139], ["C", 0.1667, 0.6667, 0.1282], ["C", 0.3333, 0.0, 0.1282], ["C", 0.1667, 0.1667, 0.1282], ["C", 0.3333, 0.5, 0.1282], ["C", 0.5, 0.8333, 0.1282], ["C", 0.5, 0.3333, 0.1282], ["C", 0.6667, 0.6667, 0.1282], ["C", 0.8333, 0.0, 0.1282], ["C", 0.6667, 0.1667, 0.1282], ["C", 0.8333, 0.5, 0.1282], ["C", 0.0, 0.8333, 0.1282], ["C", 0.0, 0.3333, 0.1282], ["Si", 0.1667, 0.6667, 0.1709], ["Si", 0.3333, 0.0, 0.1709], ["Si", 0.1667, 0.1667, 0.1709], ["Si", 0.3333, 0.5, 0.1709], ["Si", 0.5, 0.8333, 0.1709], ["Si", 0.5, 0.3333, 0.1709], ["Si", 0.6667, 0.6667, 0.1709], ["Si", 0.8333, 0.0, 0.1709], ["Si", 0.6667, 0.1667, 0.1709], ["Si", 0.8333, 0.5, 0.1709], ["Si", 0.0, 0.8333, 0.1709], ["Si", 0.0, 0.3333, 0.1709], ["C", 1.0, 0.5, 0.185], ["C", 0.1667, 0.8333, 0.185], ["C", 0.0, 0.0, 0.185], ["C", 0.1667, 0.3333, 0.185], ["C", 0.3333, 0.6667, 0.185], ["C", 0.3333, 0.1667, 0.185], ["C", 0.5, 0.5, 0.185], ["C", 0.6667, 0.8333, 0.185], ["C", 0.5, 1.0, 0.185], ["C", 0.6667, 0.3333, 0.185], ["C", 0.8333, 0.6667, 0.185], ["C", 0.8333, 0.1667, 0.185], ["Si", 1.0, 0.5, 0.2279], ["Si", 0.1667, 0.8333, 0.2279], ["Si", 0.0, 0.0, 0.2279], ["Si", 0.1667, 0.3333, 0.2279], ["Si", 0.3333, 0.6667, 0.2279], ["Si", 0.3333, 0.1667, 0.2279], ["Si", 0.5, 0.5, 0.2279], ["Si", 0.6667, 0.8333, 0.2279], ["Si", 0.5, 1.0, 0.2279], ["Si", 0.6667, 0.3333, 0.2279], ["Si", 0.8333, 0.6667, 0.2279], ["Si", 0.8333, 0.1667, 0.2279], ["C", 0.1667, 0.6667, 0.2422], ["C", 0.3333, 0.0, 0.2422], ["C", 0.1667, 0.1667, 0.2422], ["C", 0.3333, 0.5, 0.2422], ["C", 0.5, 0.8333, 0.2422], ["C", 0.5, 0.3333, 0.2422], ["C", 0.6667, 0.6667, 0.2422], ["C", 0.8333, 0.0, 0.2422], ["C", 0.6667, 0.1667, 0.2422], ["C", 0.8333, 0.5, 0.2422], ["C", 0.0, 0.8333, 0.2422], ["C", 0.0, 0.3333, 0.2422], ["H", 0.1667, 0.6667, 0.2664], ["H", 0.3333, 0.0, 0.2664], ["H", 0.1667, 0.1667, 0.2664], ["H", 0.3333, 0.5, 0.2664], ["H", 0.5, 0.8333, 0.2664], ["H", 0.5, 0.3333, 0.2664], ["H", 0.6667, 0.6667, 0.2664], ["H", 0.8333, 0.0, 0.2664], ["H", 0.6667, 0.1667, 0.2664], ["H", 0.8333, 0.5, 0.2664], ["H", 0.0, 0.8333, 0.2664], ["H", 0.0, 0.3333, 0.2664], ["O", 0.1698, 0.851, 0.6578], ["O", 0.8838, 0.6095, 0.9037], ["O", 0.3535, 0.6868, 0.6585], ["Y", 0.5342, 0.8263, 0.9296], ["Y", 0.6801, 0.4978, 0.9318], ["O", 0.8879, 0.2434, 0.7872], ["O", 0.8374, 0.7409, 0.7257], ["O", 0.8434, 0.1783, 0.9638], ["O", 0.5027, 0.4857, 0.9604], ["O", 0.915, 0.8554, 0.8028], ["O", 0.1104, 0.7952, 0.8536], ["O", 0.9963, 0.5002, 0.9632], ["O", 0.5086, 0.0001, 0.8999], ["Hf", 0.0946, 0.2684, 0.8701], ["O", 0.7958, 0.9936, 0.7607], ["O", 0.1729, 0.335, 0.9623], ["O", 0.4913, 0.5035, 0.8422], ["O", 0.077, 0.1251, 0.7847], ["Y", 0.2102, 0.7507, 0.7498], ["Y", 0.983, 0.9346, 0.7493], ["O", 0.53, 0.0591, 0.774], ["Y", 0.801, 0.3341, 0.6883], ["O", 0.9257, 0.1099, 0.8469], ["O", 0.8226, 0.1787, 0.6563], ["O", 0.9794, 0.6659, 0.7668], ["Hf", 0.8846, 0.0538, 0.9393], ["O", 0.5169, 0.6654, 0.8994], ["O", 0.664, 0.4666, 0.7089], ["Hf", 0.4655, 0.1136, 0.9334], ["O", 0.2614, 0.2261, 0.87], ["O", 0.6781, 0.0796, 0.7093], ["Hf", 0.0352, 0.7641, 0.8111], ["Hf", 0.4592, 0.9004, 0.8108], ["Hf", 0.8821, 0.0334, 0.8051], ["O", 0.9645, 0.5503, 0.8226], ["O", 0.705, 0.4873, 0.7952], ["O", 0.2048, 0.681, 0.8989], ["O", 0.3896, 0.7637, 0.8478], ["O", 0.5538, 0.7471, 0.7129], ["O", 0.3573, 0.8568, 0.7089], ["O", 0.4147, 0.0214, 0.842], ["Y", 0.7077, 0.6887, 0.6851], ["O", 0.8389, 0.6689, 0.9624], ["O", 0.4776, 0.0018, 0.6575], ["Hf", 0.7198, 0.1297, 0.7532], ["O", 0.666, 0.9803, 0.8207], ["O", 0.8426, 0.6627, 0.6558], ["Hf", 0.5375, 0.8899, 0.6865], ["O", 0.2498, 0.4348, 0.9007], ["Hf", 0.806, 0.3745, 0.8043], ["Y", 0.7321, 0.1097, 0.8683], ["O", 0.5113, 0.5054, 0.6572], ["O", 0.0015, 0.9784, 0.9623], ["O", 0.9321, 0.3183, 0.8848], ["Y", 0.1031, 0.3055, 0.7552], ["O", 0.5047, 0.9943, 0.963], ["O", 0.0524, 0.1495, 0.9115], ["O", 0.4271, 0.2558, 0.8028], ["O", 0.1858, 0.4462, 0.8448], ["Y", 0.1921, 0.5049, 0.6861], ["O", 0.3249, 0.4374, 0.7759], ["O", 0.7005, 0.2821, 0.8411], ["O", 0.4046, 0.7526, 0.7756], ["O", 0.6438, 0.3077, 0.9607], ["O", 0.7595, 0.3468, 0.7529], ["O", 0.3334, 0.1694, 0.6591], ["Y", 0.4551, 0.243, 0.8548], ["O", 0.7461, 0.9822, 0.9062], ["O", 0.9989, 0.4892, 0.6593], ["O", 0.3667, 0.4399, 0.7116], ["Hf", 0.2917, 0.9868, 0.6893], ["O", 0.5974, 0.5935, 0.7618], ["Y", 0.3538, 0.1078, 0.7647], ["Hf", 0.426, 0.6106, 0.7457], ["O", 0.1553, 0.3222, 0.6575], ["O", 0.6982, 0.861, 0.9626], ["Hf", 0.3784, 0.5785, 0.866], ["Hf", 0.7634, 0.5558, 0.75], ["Y", 0.2815, 0.2708, 0.9252], ["O", 0.6663, 0.8482, 0.6572], ["O", 0.2149, 0.5589, 0.7348], ["Hf", 0.3034, 0.8776, 0.8766], ["O", 0.264, 0.9896, 0.9094], ["O", 0.1759, 0.8226, 0.9642], ["O", 0.9885, 0.9873, 0.6567], ["O", 0.2348, 0.8838, 0.7918], ["Hf", 0.4969, 0.4616, 0.7993], ["Y", 0.9955, 0.5438, 0.8726], ["Y", 0.1679, 0.5189, 0.9371], ["O", 0.981, 0.3233, 0.7125], ["Hf", 0.4644, 0.3465, 0.6892], ["O", 0.0805, 0.133, 0.7244], ["Y", 0.9762, 0.142, 0.684], ["Y", 0.0324, 0.808, 0.9321], ["O", 0.6386, 0.3247, 0.6573], ["O", 0.3517, 0.6731, 0.9629], ["O", 0.5104, 0.2909, 0.9063], ["O", 0.1812, 0.9335, 0.7307], ["O", 0.3369, 0.155, 0.9621], ["O", 0.4214, 0.175, 0.7165]]}, "definitions": "The barrier for holes is the channel's valence edge less the insulator's, and that for electrons is the insulator's conduction edge less the channel's. By our own rule, the glass's valence edge passes over one filled level for every 20 anions, which in oxides usually puts it 0.2 to 0.7 eV under the highest, and with nitrogen can put it further. Its conduction edge passes over up to as many empty levels that are spread over fewer than ten atoms.", "run_times": ["r²SCAN and HSE06 on the channel's crystal (8 atoms): 8 s on 16 vCPUs (Intel Xeon).", "melt, quench and vibrations of the glass with PET-MAD, 6 runs (99 atoms): 831 to 927 s each on 4 vCPUs (Intel Xeon).", "r²SCAN relaxation of the glass in the DFT code, 6 runs (99 atoms): 112 to 301 s each on 16 vCPUs (AMD EPYC, Intel Xeon).", "levels of the glass in the DFT code, once with HSE06 and twice with dielectric-dependent PBE0, 6 runs (99 atoms): 342 to 863 s each on 16 vCPUs (AMD EPYC, Intel Xeon).", "melt and quench of the insulator on the channel with PET-MAD, 10 runs (268 atoms): 1,264 to 1,493 s each on 16 vCPUs (AMD EPYC).", "r²SCAN relaxation of the stack in the DFT code, 10 runs (364 atoms): 239 to 1,013 s each on 16 vCPUs (AMD EPYC, Intel Xeon)."]}